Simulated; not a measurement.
{"formula": "CaY2CBi", "space_group": "P4/mmm", "property": "plasma frequency and Fermi velocity", "method": {"name": "r²SCAN", "program": "The DFT code and BoltzTraP2 26.3.1", "known_error": "In our tests on 28 metals, its plasma frequencies missed the measured ones by 13% in the median and were mostly too high, most of all in the magnets Fe and FeSn, at 1.7 and 2.6 times the measured."}, "notes": ["BoltzTraP2 interpolated the bands from 168 irreducible k-points. The sums over the Fermi surface are at 300 K, without spin–orbit coupling. The plasma frequency is Drude's, unscreened. All electrons are taken to have one mean free path λ, which isn't calculated. Correlations that make electrons heavier are left out."], "values": {"plasma_frequency_eV": 3.38, "rms_fermi_velocity_1e5_m_per_s": 5.01, "resistivity_times_mean_free_path_1e-16_ohm_m2": 22.0, "lowest_plasma_frequency_eV": 3.25, "highest_plasma_frequency_eV": 3.62, "resistivity_times_mean_free_path_along_best_axis_1e-16_ohm_m2": 20.0, "resistivity_times_mean_free_path_along_worst_axis_1e-16_ohm_m2": 23.2}, "structure": {"cell": {"a": 4.903, "c": 5.024}, "sites": [["Ca", "1a", 0, 0, 0], ["Y", "2e", 0, 0.5, 0.5], ["C", "1b", 0, 0, 0.5], ["Bi", "1c", 0.5, 0.5, 0]], "relaxed_in": "r²SCAN", "starting_structure": "a calculated one from the Alexandria database"}, "ground_state": {"method": "r²SCAN", "program": "dft", "energy_above_hull_meV_per_atom": 69, "magnetic_order": "none"}, "notes_on_the_results": {"notes": ["The plasma frequency is 3.25 eV in the ab plane and 3.62 along c, with a root mean square of 3.38. On their own k-mesh, these sums have 0.42 states per eV and atom at the Fermi level.", "The resistivity times λ is 23.2 × 10⁻¹⁶ Ω m² in the ab plane and 20.0 along c, with a harmonic mean of 22.0."]}, "run_times": {"this_property": ["r²SCAN single point with band energies, 3 runs (5 atoms, 360 k-points): from 9 s (bands at 70 k-points) to 19 s (bands at 320 k-points) on 4 vCPUs (AMD EPYC), summing to 40 s.", "BoltzTraP2, band interpolation and Boltzmann transport, 2 runs (5 atoms, 6 bands): 5 s (168 irreducible k-points) and 6 s (70 irreducible k-points) on 4 vCPUs (AMD EPYC).", "Together these used 3.4 vCPU-minutes."]}}